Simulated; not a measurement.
{"formula": "Ba4HfAs4", "space_group": "P4_2/nmc", "property": "band gap under pressure", "method": {"name": "r²SCAN+rVV10, from cells of slightly less and more volume with the shape and atoms relaxed, at 0 K", "program": "dft", "known_error": "In our tests of r²SCAN on nine mostly stiff crystals without moments, the gap's dE/d ln V was on average 1.0 eV from the measured one and its dE/dP 7 meV per GPa, though a soft crystal's error per GPa can be many times that."}, "notes": ["The slopes leave out spin–orbit coupling, which can change them."], "caution": "The crystal's structure or ground state is in some doubt; see the notes after the results.", "values": {"gap_slope_with_pressure_meV_per_GPa": -26.7, "gap_slope_with_log_volume_eV": 1.08, "least_direct_gap_slope_with_log_volume_eV": 1.13, "hydrostatic_bulk_modulus_GPa": 40.4}, "structure": {"origin_choice": 2, "cell": {"a": 9.409, "c": 7.109}, "sites": [["Ba", "8g", 0.25, 0.0255, 0.584], ["Hf", "2a", 0.75, 0.25, 0.75], ["As", "8g", 0.25, 0.5238, 0.0458]], "relaxed_in": "r²SCAN+rVV10", "starting_structure": "a calculated one from the Alexandria database"}, "ground_state": {"method": "r²SCAN+rVV10", "program": "dft", "energy_above_hull_meV_per_atom": 21, "band_gap_eV": 1.03, "band_gap_with_spin_orbit_eV": 0.95, "magnetic_order": "none"}, "notes_on_the_results": {"notes": ["With 2% less and more volume (steps of 0.02 in ln V), and the shape and atoms relaxed, the pressure changes by +0.84 and −0.77 GPa, which is a bulk modulus of 40.4 GPa. Each 1% of volume changes a by 0.30% and c by 0.41%.", "The r²SCAN+rVV10 gap changes by −23 meV when squeezed and by +21 meV when stretched, so dE/d ln V is 1.08 eV and dE/dP is −26.7 meV per GPa.", "The least direct gap changes by −24 meV when squeezed and by +22 meV when stretched, so its dE/d ln V is 1.13 eV and its dE/dP is −28.0 meV per GPa.", "The remaining notes are on the crystal's structure and ground state.", "The crystal lies 21 meV per atom above another structure of this formula, one built by analogy with a form of Ba₄TiAs₄, in space group P-43n.", "At its size, the gap in r²SCAN+rVV10 is typically 20 to 40% too narrow, by our tests, and can be under half the real one."]}, "run_times": {"this_property": ["r²SCAN+rVV10 relaxation in a fixed cell, 5 runs (18 atoms, 72 k-points): from 12 s (1 step) to 25 s (4 steps) on 16 vCPUs (AMD EPYC), summing to 89 s.", "r²SCAN+rVV10 single point with band energies, 3 runs (18 atoms, 16 k-points, bands at 31 k-points): 11 to 15 s each on 16 vCPUs (AMD EPYC), summing to 40 s.", "Together these used 34 vCPU-minutes."]}}